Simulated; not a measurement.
{"formula": "BaMgIn3", "space_group": "I4mm", "property": "electric field gradients and quadrupole couplings", "method": {"name": "r²SCAN", "program": "dft", "known_error": "In our tests on 74 crystals, 83 quadrupole couplings of various elements lay typically 10% from the measured ones, and within 25% four times in five, though small ones can be far off."}, "notes": ["The gradients are for atoms at rest. Vzz is the tensor's principal value of largest size. A coupling is the size of eQVzz/h, for the isotope's tabulated quadrupole moment Q (Stone, IAEA, INDC(NDS)-0833, 2021). A site's number counts its element's sites in the structure's order.", "Spin–orbit coupling is left out, which can move the gradients at and beside In. In our tests it moved some heavy elements' by next to nothing, and Bi's in Bi₂Se₃ by over half."], "caution": "Some of these results are doubtful; see the notes after them.", "structure": {"cell": {"a": 4.87, "c": 12.514}, "sites": [["Ba", "2a", 0, 0, 0], ["Mg", "2a", 0, 0, 0.3841], ["In", "2a", 0, 0, 0.6119], ["In", "4b", 0, 0.5, 0.2528]], "relaxed_in": "r²SCAN", "starting_structure": "a calculated one from the Alexandria database"}, "values": {"sites": {"Ba": {"Vzz_1e21_V_per_m2": 1.89, "asymmetry": 0.0, "isotope": "137Ba", "quadrupole_coupling_size_MHz": 10.8, "highest_NQR_line_MHz": 5.39}, "Mg": {"Vzz_1e21_V_per_m2": -0.81, "asymmetry": 0.0, "isotope": "25Mg", "quadrupole_coupling_size_MHz": 3.88, "highest_NQR_line_MHz": 1.16}, "In1": {"Vzz_1e21_V_per_m2": -5.34, "asymmetry": 0.0, "Vzz_axis": "along c (towards a neighbouring Mg)", "isotope": "115In", "quadrupole_coupling_size_MHz": 99.7, "highest_NQR_line_MHz": 16.6}, "In2": {"Vzz_1e21_V_per_m2": -11.5, "asymmetry": 0.02, "Vzz_axis": "along c", "isotope": "115In", "quadrupole_coupling_size_MHz": 214, "highest_NQR_line_MHz": 35.6}}}, "ground_state": {"method": "r²SCAN", "program": "dft", "energy_above_hull_meV_per_atom": 45, "magnetic_order": "none"}, "notes_on_the_results": {"notes": ["By Löwdin's projections, In1's p orbital along the axis of Vzz holds 0.89 electrons, and the two across it 0.72 each on average; In2's p orbital along the axis of Vzz holds 0.90 electrons, and the two across it 0.68 each on average. These counts move charge from anions to cations, so they compare only between sites with like neighbours, and to about 0.03 electron. In our tests such counts followed large changes of a gradient, but not always those of about 10%.", "At Ba and Mg, a coarser mesh of k-points may change the gradient by up to a quarter, or by 0.04 × 10²¹ V/m² where it is small.", "The remaining notes are on the crystal's structure and ground state.", "The crystal lies 45 meV per atom above another structure of this formula, one from the Materials Project in space group I-4m2."]}, "run_times": {"this_property": ["r²SCAN single point with electric field gradients (5 atoms, 3,087 k-points): 13 s on 16 vCPUs (AMD EPYC).", "r²SCAN single point with electric field gradients (5 atoms, 1,600 k-points): 33 s on 4 vCPUs (Intel Xeon).", "r²SCAN single point (5 atoms, 576 k-points): 18 s on 4 vCPUs (Intel Xeon).", "Together these used 6.9 vCPU-minutes."]}}